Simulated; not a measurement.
{"formula": "Ba3Mn2Ge4O14", "space_group": "C2", "property": "magnetic ordering temperature, exchange couplings and magnons", "method": {"name": "r²SCAN+U (U = 1.7 eV on Mn) fit to collinear orders' energies, with a classical Monte Carlo", "program": "The DFT code and UppASD 6.0.2", "known_error": "On oxides and fluorides with a U it was mostly too low, and came within a quarter of the measured ordering temperature for 7 of 9 in our first test but only 1 of 11 in a second, where it gave 0.1 to 2 times the measured one, and it was far too high for a ferromagnetic iodide."}, "notes": ["These values belong to the calculated collinear order, which may well not be the real one, and another order would have others.", "The couplings are from the energies of collinear orders, with the relaxed crystal held. 13 runs were made, in cells of up to 46 atoms. The k-meshes have 16 to 30 points.", "The Curie–Weiss temperature is much rougher than an ordering temperature, and can have the wrong sign where couplings compete.", "A coupling's neighbours are the number of such pairs that an atom of its first site has, on average.", "With the same couplings, quantum spins S would have mean-field and Curie–Weiss temperatures (S + 1)/S times as large as these classical ones.", "With a U the couplings and magnons may still be too strong. Classical spins order too low, which can hide that in the temperature.", "An element's sites are numbered as they come in the structure.", "The remaining notes are on the crystal's structure and ground state.", "In our tests on oxides, the gap in r²SCAN with a U missed measured ones by 0.5 eV on average, and was about as often too wide as too narrow.", "r²SCAN+U can choose the wrong magnetic order, or give one to a crystal that really has none."], "caution": "Some of these results are doubtful; see the notes after them.", "structure": {"cell": {"a": 15.162, "b": 8.155, "c": 5.404, "beta": 93.54}, "sites": [["Ba", "2a", 0, 0, 0], ["Ba", "4c", 0.2044, 0.6716, 0.9851], ["Mn", "2a", 0, 0.4705, 0], ["Mn", "2b", 0, 0.6573, 0.5], ["Ge", "4c", 0.1267, 0.349, 0.4575], ["Ge", "4c", 0.1667, 0.9653, 0.5107], ["O", "4c", 0.0566, 0.6354, 0.2015], ["O", "4c", 0.059, 0.2946, 0.2004], ["O", "4c", 0.088, 0.8471, 0.6449], ["O", "4c", 0.0942, 0.4916, 0.6705], ["O", "4c", 0.1557, 0.1685, 0.6333], ["O", "4c", 0.1747, 0.9644, 0.1961], ["O", "4c", 0.2294, 0.4084, 0.3301]], "relaxed_in": "r²SCAN+U (U = 1.7 eV on Mn)", "starting_structure": "a guess, made by putting other elements into another crystal's structure, and relaxing or resizing it with learned potentials"}, "values": {"curie_temperature_K": null, "mean_field_temperature_K": 137, "curie_weiss_temperature_K": 137, "model_keeps_the_order": true, "magnon_bandwidth_meV": 38, "mean_spins_with_what_they_induce_μB": {"Mn1": 4.0, "Mn2": 4.0}, "chief_couplings": [{"pair": "Mn1–Mn2", "distance_Å": 3.1, "neighbours": 2, "J_meV": 18.9}, {"pair": "Mn1–Mn1", "distance_Å": 5.4, "neighbours": 2, "J_meV": -1.8}, {"pair": "Mn2–Mn2", "distance_Å": 5.4, "neighbours": 2, "J_meV": -0.48}]}, "ground_state": {"method": "r²SCAN+U", "program": "dft", "energy_above_hull_meV_per_atom": 0, "magnetic_order": "ferromagnetic", "kind_of_order_is_decided_in_this_method": false}, "notes_on_the_results": {"notes": ["They are fitted to E = −Σ J e·e over pairs of unit vectors, so a positive J favours parallel spins. There are 5 couplings, out to 8.3 Å, which take in those of longer bonds. Of the couplings, 2 are too small to tell from none, and taken as none. The fit misses the energies by 0.09 meV per spin, where those energies span 38 meV per spin.", "All of one atom's couplings add up to: Mn1 +34.2, Mn2 +36.8 meV.", "In the model this order is stable against every small turn, so no spiral, canting or other order lies lower.", "In a classical Monte Carlo (UppASD) it orders at 4.1 K, against 137 K in mean field. Its couplings of over a twentieth of the strongest join the spins only into chains. The Monte Carlo's figure then rests on what little holds the order together, and on the shape of the sample that was simulated, so it isn't given as a value. Whether and where the real crystal orders would also depend on quantum fluctuations and on the anisotropy, which is left out.", "The magnons are from linear spin-wave theory without anisotropy, and some spins twist almost freely, at least in one direction, so no stiffness is given for the long waves.", "The remaining notes are on the crystal's structure and ground state.", "The magnetic order is undecided, since the lowest states are too close to rank with confidence.", "The gap depends on the order: in r²SCAN+U and on the same k-points, another state, with opposed spins and no net moment, has a gap that is 0.13 eV wider."]}, "run_times": {"this_property": ["r²SCAN+U single point, 2 runs (23 atoms, 30 k-points, spin-polarised): 52 to 57 s each on 4 vCPUs (AMD EPYC).", "r²SCAN+U single point, 11 runs (46 atoms, spin-polarised): from 21 s (16 k-points) to 61 s (3×3×3 k-mesh) on 16 vCPUs (AMD EPYC), summing to 7.1 min.", "UppASD, classical Heisenberg Monte Carlo temperature scan with the model's ground state and spin waves (2 spins and 4 couplings per cell, supercells of some thousands of spins): 18 s on 16 vCPUs (Intel Xeon).", "Together these used 2.1 vCPU-hours."]}}